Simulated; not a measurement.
{"formula": "Cm2Ti2O5S2", "space_group": "I4/mmm", "property": "relaxed structure and formation energy", "method": {"name": "r²SCAN", "program": "dft", "known_error": "On compounds of Pa to Cm in our tests, with or without rVV10, it missed over 50 measured formation enthalpies by 0.07 to 0.08 eV per atom and 147 volumes by 2.2% on average."}, "notes": ["DFT took every step of the relaxation. No distortion of lower symmetry was looked for, except any that an order of spins or orbitals brings, so the crystal may be unstable against one.", "The values with spin–orbit coupling rest on a further run, with no atom moved and the spins started along c. All the others leave it out. With Pa to Cm we haven't tested the coupling's effect on the formation energy against measurement, and it can differ much between functionals and between programs.", "The hull is built from a list of measured and predicted phases of these elements, in the same method. Most of those were relaxed by a learned potential and then loosely by DFT, which in a few left the potential's cell as it was.", "In our tests the cohesive energies of 22 transition metals missed by 0.4 eV per atom on average, and a compound carries its elements' errors in proportion.", "In our tests the cohesive energies of Th to Cm missed by up to 1 eV per atom.", "The density takes Cm's mass number as 247.", "A label such as O1 counts that element's sites, in the structure's order.", "Our list of phases has no other structure of this formula, so none was compared.", "Nearly all the compounds of Cm from which the hull is built are copies of like elements' compounds, so a missing competing phase is likelier than usual.", "Curium has no stable isotope, so this crystal is radioactive.", "Its gap is called direct or indirect in the zone of the magnetic cell, which is twice as large as the crystal's primitive cell and folds its bands.", "With spin–orbit coupling a gap in r²SCAN is usually too narrow, so it needn't be nearer the real one than the gap without.", "r²SCAN can choose the wrong magnetic order, or give one to a crystal that really has none."], "structure": {"cell": {"a": 3.822, "c": 23.206}, "sites": [["Cm", "4e", 0, 0, 0.3338], ["Ti", "4e", 0, 0, 0.0773], ["O", "2a", 0, 0, 0], ["O", "8g", 0, 0.5, 0.0967], ["S", "4e", 0, 0, 0.2037]], "relaxed_in": "r²SCAN", "before_relaxation": {"source": "a calculated one, made by putting other elements into a structure from the Materials Project or the Crystallography Open Database, with its cell estimated from like compounds, by learned potentials and a fit to DFT's volumes", "space_group": "I4/mmm", "cell": {"a": 3.823, "c": 23.223}, "sites": [["Cm", "4e", 0, 0, 0.3339], ["Ti", "4e", 0, 0, 0.078], ["O", "2a", 0, 0, 0], ["O", "8g", 0, 0.5, 0.0977], ["S", "4e", 0, 0, 0.2042]]}}, "values": {"formation_energy_eV_per_atom": -3.103, "energy_above_hull_meV_per_atom": 0, "cohesive_energy_eV_per_atom": 6.47, "band_gap_eV": 1.05, "gap_is_direct": true, "least_direct_gap_eV": 1.05, "density_g_per_cm3": 7.19, "volume_Å3_per_atom": 15.41, "magnetic_order": "antiferromagnetic", "kind_of_order_is_decided_in_this_method": true, "net_moment_μB_per_formula_unit": 0.0, "formation_energy_with_spin_orbit_eV_per_atom": -3.092, "band_gap_with_spin_orbit_eV": 0.93, "dimensions_of_bonding": 3, "is_polar": false, "nearest_neighbours_Å": {"Ti–O": 1.79, "Cm–O": 2.5, "Cm–S": 2.84}, "neighbours": {"Cm": "4 O at 2.50 Å and 5 S (4 at 2.84 and 1 at 3.02 Å)", "Ti": "5 O (1 at 1.79 and 4 at 1.96 Å) and 1 S at 2.93 Å [TiO₅S octahedron, uneven bonds, angles 77 to 103°]", "O1": "2 Ti at 1.79 Å (180° apart)", "O2": "2 Ti at 1.96 Å (154° apart) and 2 Cm at 2.50 Å", "S": "5 Cm (4 at 2.84 and 1 at 3.02 Å) and 1 Ti at 2.93 Å"}, "shortest_distances_of_other_pairs_Å": {"Cm–Ti": 3.4, "Ti–Ti": 3.59, "Cm–Cm": 3.82}, "lowest_mixture_of_other_formulas": [{"formula": "TiO2", "space_group": "I4_1/amd", "share_of_atoms": 0.545, "formation_energy_eV_per_atom": -3.326, "structure_is_from": "the Materials Project"}, {"formula": "Cm2S3", "space_group": "Pnma", "share_of_atoms": 0.227, "formation_energy_eV_per_atom": -2.266, "structure_is_by_analogy": true}, {"formula": "Cm2O2S", "space_group": "P-3m1", "share_of_atoms": 0.227, "formation_energy_eV_per_atom": -3.264, "structure_is_by_analogy": true}], "energy_above_that_mixture_meV_per_atom": -32}, "notes_on_the_results": {"notes": ["Through its 4 O and 5 S, Cm shares faces with 4 Cm and 4 Ti, edges with 4 Cm, and corners with 4 Cm and 1 Ti. Through its 5 O and 1 S, Ti shares faces with 4 Cm, and corners with 1 Cm and 5 Ti (Ti–O–Ti 154 to 180°).", "The formation energy is relative to antiferromagnetic distorted double hcp Cm, ω-Ti (lower in r²SCAN than its usual form), O₂ molecules and orthorhombic S₈.", "The TiO₂ in the mixture lies 14 meV per atom below its usual form, which is in space group P4_2/mnm (COD 9001681).", "The relaxed crystal is itself among the listed phases, one built by analogy with a form of Sm₂Ti₂O₅S₂.", "At its size, the gap in r²SCAN is typically 20 to 40% too narrow, by our tests, and can be under half the real one."]}, "run_times": {"relaxation_and_ground_state": ["r²SCAN single point, 9 runs (spin-polarised): from 18 s (11 atoms, 49 k-points) to 89 s (11 atoms, 392 k-points) on 4 vCPUs (Intel Xeon), summing to 6.9 min.", "r²SCAN single point, 5 runs (22 atoms, spin-polarised): from 11 s to 42 s (both of those: 100 k-points, light settings) on 16 vCPUs, summing to 2.1 min.", "r²SCAN relaxation (11 atoms, 128 k-points, spin-polarised, 6 steps): 40 s on 16 vCPUs (Intel Xeon).", "r²SCAN single point with band energies, 5 runs (22 atoms, spin-polarised): from 10 s (24 k-points, bands at 10 k-points) to 55 s (128 k-points, bands at 56 k-points) on 16 vCPUs, summing to 2.4 min.", "r²SCAN+SOC single point with band energies, 2 runs (22 atoms, 24 k-points): 3.1 min (bands at 10 k-points) and 5.5 min (with a search for the band edges over many further k-points) on 16 vCPUs (AMD EPYC).", "Together these used 4.1 vCPU-hours."]}}